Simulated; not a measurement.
{"formula": "BaPdAuGa2", "space_group": "P4/nmm", "property": "plasma frequency and Fermi velocity", "method": {"name": "r²SCAN", "program": "The DFT code and BoltzTraP2 26.3.1", "known_error": "In our tests on 28 metals, its plasma frequencies missed the measured ones by 13% in the median and were mostly too high, most of all in the magnets Fe and FeSn, at 1.7 and 2.6 times the measured."}, "notes": ["BoltzTraP2 interpolated the bands from 600 irreducible k-points. The sums over the Fermi surface are at 300 K, without spin–orbit coupling. The plasma frequency is Drude's, unscreened. All electrons are taken to have one mean free path λ, which isn't calculated. Correlations that make electrons heavier are left out."], "structure": {"origin_choice": 2, "cell": {"a": 4.577, "c": 10.516}, "sites": [["Ba", "2c", 0.25, 0.25, 0.2445], ["Pd", "2a", 0.75, 0.25, 0], ["Au", "2c", 0.25, 0.25, 0.6317], ["Ga", "2b", 0.75, 0.25, 0.5], ["Ga", "2c", 0.25, 0.25, 0.8925]], "relaxed_in": "r²SCAN", "starting_structure": "a calculated one from the Open Quantum Materials Database"}, "values": {"plasma_frequency_eV": 4.4, "rms_fermi_velocity_1e5_m_per_s": 6.14, "resistivity_times_mean_free_path_1e-16_ohm_m2": 16.2, "lowest_plasma_frequency_eV": 2.8, "highest_plasma_frequency_eV": 5.01, "resistivity_times_mean_free_path_along_best_axis_1e-16_ohm_m2": 12.5, "resistivity_times_mean_free_path_along_worst_axis_1e-16_ohm_m2": 40.2}, "ground_state": {"method": "r²SCAN", "program": "dft", "energy_above_hull_meV_per_atom": 23, "magnetic_order": "none"}, "notes_on_the_results": {"notes": ["The plasma frequency is 5.01 eV in the ab plane and 2.80 along c, with a root mean square of 4.40. On their own k-mesh, these sums have 0.43 states per eV and atom at the Fermi level.", "The resistivity times λ is 12.5 × 10⁻¹⁶ Ω m² in the ab plane and 40.2 along c, with a harmonic mean of 16.2."]}, "run_times": {"this_property": ["r²SCAN single point with band energies (10 atoms, 196 k-points, bands at 42 k-points): 21 s on 4 vCPUs (AMD EPYC).", "r²SCAN single point with band energies, 6 runs (10 atoms, 196 k-points): from 11 s (bands at 320 k-points) to 22 s (bands at 600 k-points) on 16 vCPUs (AMD EPYC), summing to 96 s.", "BoltzTraP2, band interpolation and Boltzmann transport, 4 runs (10 atoms, 10 bands): from 4 s (42 irreducible k-points) to 7 s (600 irreducible k-points) on 4 vCPUs (AMD EPYC), summing to 24 s.", "Together these used 29 vCPU-minutes."]}}